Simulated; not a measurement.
{"formula": "Si", "space_group": "Fd-3m", "property": "point defect", "of": {"defect": "Cu on Si's site"}, "method": {"name": "DD-RSH-CAM supercell at one k-point, with the atoms relaxed from where r²SCAN left them after a search in PBEsol, and corrected for its size, with r²SCAN's changes of energy in a larger supercell of 128 atoms", "program": "VASP 6.6.1, with our DFT code for the band gap and the permittivities, our DFT code for the step to the valence-band top, and pydefect 0.10.1 for the correction", "known_error": "Only four levels of V to Ni in semiconductors were checked, which were 0.5 eV from measured ones on average and up to 1.2; those tests had no larger supercell and no relaxation in the hybrid. This method failed a later check on impurities in Si. It missed 2 of 9 measured levels, and we allowed at most a fifth. With each missed one put at a band edge, it was off by 11% of the gap on average, and a guess of mid-gap by 25%. That leaves out 24 more, which it hadn't settled or hadn't been run for. This method failed a later check on 3d metals on a host atom's site, though it would have passed without the cases in Ge. It missed 4 of 13 measured levels, and we allowed at most a fifth. With each missed one put at a band edge, it was off by 27% of the gap on average, and a guess of mid-gap by 28%. That leaves out 32 more, which it hadn't settled or hadn't been run for. Of the 8 in hosts other than Ge it missed 1, and was off by 19%, against that guess's 23%. Any check of this hybrid's levels against measurement, here or in the notes, used r²SCAN's step from the supercell's highest filled level to the valence-band top. None was repeated with the hybrid's own step, which is used here. That step is calculated in our DFT code, and is taken to be the same in VASP."}, "notes": ["Each charge's spin was chosen at a k-point that splits degenerate levels, and in PBEsol unless another came close there, so a higher one may be the true one. Only the nearest neighbours are listed, so longer bonds may be left out."], "caution": "Some of these results are doubtful; see the notes after them.", "structure": {"origin_choice": 2, "cell": {"a": 5.444}, "sites": [["Si", "8a", 0.125, 0.125, 0.125]], "relaxed_in": "r²SCAN", "starting_structure": "a measured one from the Crystallography Open Database"}, "values": {"host_band_gap_eV": 1.08, "stable_charges": [1, 0, -1, -2], "transition_levels": [{"charges": "+1/0", "above_valence_band_eV": null, "below_conduction_band_eV": null}, {"charges": "0/-1", "above_valence_band_eV": null, "below_conduction_band_eV": null}, {"charges": "-1/-2", "above_valence_band_eV": 1.03, "below_conduction_band_eV": 0.06}]}, "measured": ["Measured on Si (Fd-3m): defect level below the conduction band 0.167 eV (for Cu, substitutional, double acceptor, -/2- transition, thermal activation energy, DLTS).", "Measured on Si (Fd-3m): defect level below the conduction band 0.16 eV (for Cu, double acceptor, substitutional)."], "ground_state": {"method": "r²SCAN", "program": "our DFT code", "energy_above_hull_meV_per_atom": 0, "magnetic_order": "none"}, "notes_on_the_results": {"notes": ["Charges from +1 to −3 were calculated, in a supercell of 54 atoms whose images lie 11.5 Å apart. There, at one mean-value k-point, away from Γ, VASP relaxed 15 defect structures with PBEsol, and then, with r²SCAN, the best at each charge that the defect held. A relaxation stops, often at its first step in the second functional, once it is predicted to gain under 4 meV more in the first or 8 meV in the second, and that gain is counted. One that runs out of steps may have up to 50 meV left. The size correction (after Kumagai and Oba) uses a static permittivity of 11.7.", "VASP then relaxed the perfect cell and five of the defect's structures in DD-RSH-CAM, on the same lattice. The perfect cell's atoms hardly moved. The valence-band top is the perfect cell's highest level, moved by DD-RSH-CAM's own step from its k-point to the true top, and the gap of 1.1 eV is DD-RSH-CAM's by our DFT code. The step from the perfect cell's highest filled level to the valence-band top is 0.21 eV, by two DD-RSH-CAM runs in our DFT code on r²SCAN's structures: the perfect supercell at its one k-point, and the crystal's own cell on a k-mesh. Having only one k-point shifts that level, usually downwards through the exact exchange, and counting the step from it cancels that error. DD-RSH-CAM's share of exact exchange falls from 100% at short range to 8% at long range, which is the inverse of the crystal's electronic permittivity, and is half way between at 0.4 Å.", "A carrier that is widely spread in r²SCAN isn't shown to be localised in the hybrid. In so small a cell its exchange with itself and the size correction then make its level too deep, so that isn't settled. In our tests such acceptors came out 0.15 to 0.35 eV deeper than measured.", "The study in r²SCAN doesn't give +1 as a stable charge. In the hybrid, our test of the orbitals doesn't show the last carriers there to be the band's own. They may still lie largely on the host's atoms, so that charge is less sure.", "With r²SCAN, VASP also relaxed the states that are stable or nearly so in a larger supercell, of 128 atoms whose images lie 15.4 Å apart, and corrected them likewise. That changed their energies by +0.13 eV at +1, +0.19 eV at 0, +0.21 eV at −1 and +0.09 eV at −2. DD-RSH-CAM wasn't run in that cell, and its energies at those charges are given the same changes. A still larger cell might move a level by up to as much again, either way.", "As the Fermi level rises through the gap, the defect's charge goes from +1 to 0, then −1, then −2. (+1/0) isn't settled, and came out 0.28 eV above the valence-band top and 0.80 eV below the conduction-band bottom. (0/−1) isn't settled, and came out 0.60 eV above the valence-band top and 0.49 eV below the conduction-band bottom. (−1/−2) lies 1.03 eV above the valence-band top and 0.06 eV below the conduction-band bottom.", "At a charge of −2, with one unpaired electron and 66% of the atoms' spin on one Cu and two Si, it has 4 Si at 2.25 to 2.29 Å, where Si had 4 Si at 2.36 Å. At a charge of −1, it has 4 Si at 2.26 to 2.33 Å, where Si had 4 Si at 2.36 Å. At a charge of 0, with one unpaired electron and 62% of the atoms' spin on one Cu and three Si, it has 4 Si at 2.30 to 2.42 Å, where Si had 4 Si at 2.36 Å. At a charge of +1, it has 4 Si at 2.32 to 2.50 Å, where Si had 4 Si at 2.36 Å.", "The defect's own relaxation in DD-RSH-CAM gained 0.10 eV at +1, 0.07 eV at 0, 0.05 eV at −1, 0.04 eV at −2 and 0.03 eV at −3.", "The following capture's numbers are only for information, and aren't settled, since its level isn't. At a charge of −1 the defect can capture a hole from the valence-band top, which frees 0.60 eV. The atoms then move, by 1.7 amu^½ Å in mass-weighted distance, and give 0.17 eV to phonons, so the emission peaks at 0.42 eV. By the forces that set off that motion, the phonons' mean energy is 36 meV, and so the Huang–Rhys factor is 4.7. That makes the band 0.19 eV wide at half its height in the cold, and 0.24 eV at 300 K. The two states' parabolas cross 0.26 eV up, which is the classical barrier to capture without light. Any error in DD-RSH-CAM's gap passes into these energies.", "Where Cu has a partly filled d or f shell, its levels are less sure, since its starting structures and spins come from semilocal functionals, and a hybrid too can misplace such a shell. That near the conduction-band bottom, and at so high a charge, (−1/−2) may not lie in the gap at all, given the error of the correction for the cell's size.", "The remaining notes are on the crystal's structure and ground state.", "At its size, the gap in r²SCAN is typically 20 to 40% too narrow, by our tests, and can be under half the real one."]}, "run_times": {"this_property": ["Our DFT code, r²SCAN DFPT permittivity and Born charges with their ground state (2 atoms, 7×7×7 k-mesh, 12×12×12 k-mesh for the density and further k-points of its own for the field's response): 10 s on 4 vCPUs (Intel Xeon).", "Our DFT code, RPA@r²SCAN dielectric matrix at one q-point with its ground state (2 atoms, 2×2×2 k-mesh, 362 empty bands, 150 eV screening cutoff): 2 s on 4 vCPUs (Intel Xeon).", "Our DFT code, DD-RSH-CAM single point (2 atoms, 7×7×7 k-mesh): 3 s on 16 vCPUs (Intel Xeon).", "Our DFT code, DD-RSH-CAM's screened stand-in single point with band energies (2 atoms, 7×7×7 k-mesh, bands at 3 k-points): 5 s on 16 vCPUs (Intel Xeon).", "Our DFT code, r²SCAN single point (2 atoms, 6×6×6 k-mesh): 5 s on 4 vCPUs (Intel Xeon).", "Our DFT code, HSE06 single point with band energies (2 atoms, 7×7×7 k-mesh, bands at 3 k-points): 4 s on 16 vCPUs (Intel Xeon).", "Our DFT code, r²SCAN single point with band energies (2 atoms, 432 k-points, bands at 4 k-points): 5 s on 4 vCPUs (Intel Xeon).", "Our DFT code, r²SCAN DFPT Γ-point phonons, permittivity and Born charges with their ground state (2 atoms, 7×7×7 k-mesh, 12×12×12 k-mesh for the density and further k-points of its own for the field's response): 14 s on 4 vCPUs (Intel Xeon).", "pydefect, finite-size charge corrections, 25 runs: 2 to 3 s each on 4 vCPUs (Intel Xeon), summing to 56 s.", "Our DFT code, DD-RSH-CAM single point of the perfect supercell for the step to the valence-band top (54 atoms, 1 k-point): 14 s on 16 vCPUs (Intel Xeon).", "Our DFT code, DD-RSH-CAM single point with band edges for the step to the valence-band top (2 atoms, 576 k-points): 33 s on 16 vCPUs (Intel Xeon).", "Its runs, timed or not, include those on the perfect crystal, and the semilocal search for the defect's structures."]}}